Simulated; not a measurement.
{"formula": "KCaTaS4", "space_group": "P2_1/m", "property": "spin–orbit splittings at the band edges", "method": {"name": "r²SCAN with spin–orbit coupling", "program": "dft", "known_error": "In our tests on 11 semiconductors with no atom heavier than tellurium, r²SCAN's split-off energies were typically 5% under the measured ones (in Carrier and Wei, arXiv:cond-mat/0403409), while its gaps are usually too narrow, and its spin splittings have had only one test against measurement (Sakano et al., arXiv:1205.3005)."}, "notes": ["The bands, and so the gap, were made self-consistent with spin–orbit coupling, with no atom moved.", "The crystal has an inversion, which with time reversal keeps every level twofold, so no band's spins are split.", "Coordinates of k are in the reciprocal axes of the conventional cell.", "The remaining notes are on the crystal's structure and ground state.", "The gap in r²SCAN+rVV10 is typically 20 to 30% too narrow, by our tests."], "structure": {"cell": {"a": 6.735, "b": 6.825, "c": 8.566, "beta": 107.56}, "sites": [["K", "2e", 0.2392, 0.25, 0.4387], ["Ca", "2e", 0.2766, 0.25, 0.9484], ["Ta", "2e", 0.727, 0.25, 0.8204], ["S", "2e", 0.9307, 0.25, 0.0824], ["S", "2e", 0.9282, 0.25, 0.6512], ["S", "4f", 0.4983, 0.007, 0.2224]], "relaxed_in": "r²SCAN+rVV10", "starting_structure": "a calculated one from the Alexandria database"}, "values": {"r²SCAN_gap_without_the_coupling_eV": 2.7, "r²SCAN_gap_with_the_coupling_eV": 2.69, "valence_top_at": "near k = (0.37, 0, 0.25)", "conduction_bottom_at": "Γ", "valence_spin_splitting_meV": 0, "valence_spin_splitting_coefficient_α_eV_Å": 0, "conduction_spin_splitting_meV": 0, "conduction_spin_splitting_coefficient_α_eV_Å": 0}, "ground_state": {"method": "r²SCAN+rVV10", "program": "dft", "energy_above_hull_meV_per_atom": 36, "magnetic_order": "none"}, "notes_on_the_results": {"notes": ["Without the coupling, neither edge is a threefold level that lies clear of the other bands, so no split-off energy is given."]}, "run_times": {"this_property": ["r²SCAN single point, 2 runs (14 atoms): 6 s (24 k-points) and 23 s (96 k-points) on 4 vCPUs.", "r²SCAN single point with band energies (14 atoms, 24 k-points, bands at 85 k-points): 13 s on 16 vCPUs (Intel Xeon).", "r²SCAN single point with band energies, 2 runs (14 atoms, 24 k-points): 14 s (bands at 10 k-points) and 22 s (bands at 35 k-points) on 4 vCPUs (Intel Xeon).", "r²SCAN+SOC single point with band energies (14 atoms, 24 k-points, with a search for the band edges over many further k-points): 11 s on 16 vCPUs (AMD EPYC).", "Together these used 11 vCPU-minutes."]}}